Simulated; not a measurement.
{"film": "amorphous In–Ge oxide (In:Ge = 5:1)", "defect": "a proton", "series": "Protons in whole cells of amorphous oxides, from film to film", "method": "Plane-wave PAW DFT in our DFT code, at the one k-point (¼, ¼, ¼) and at the film's own fixed lattice. r²SCAN found the structures, with the middle of a smooth cutoff at 330 eV in the searches and then at 540 eV. HSE06, DD-PBE0 and HISS are single points at those structures, at 510 eV. DD-PBE0 has 1/ε∞ = 0.26 of exact exchange, by the film's calculated ε∞, and HISS is a double range-separated hybrid. An even number of electrons was relaxed without spin, and then tested for a lower magnetic state in r²SCAN, but not in the hybrids. \"HSE06, relaxed\" has each structure converged again in HSE06. The search alone was at the k-point (½, ½, ½). A site is named by the metals about its O in the perfect film. The proton was relaxed from three starts on every O, and from more on the lower ones, with no anneal of the film. The hydride was relaxed in holes throughout the cell, and again about the lowest. A minimum or a hop wasn't kept if its atoms that move over 0.5 Å are 20 or more, and form a chain across the cell, and so join their own images. A glass can relax for good when it's disturbed. So at low or limiting minima the defect was undone and the film relaxed, and any gain of over 0.05 eV was added back there, and at each minimum that is nearer to that film than to the first. That test can miss a gain, so a low site may still owe some of its depth to one. It can also find a gain that a form hadn't taken, which puts that form too high. At −1, H was also searched throughout the cell as a hydroxyl beside two electrons that metals trap, mostly by drawing two metals together as the O between them made way, or by making room for a lone pair on any Sn, Sb or Ge. That search was at (¼, ¼, ¼), and passed over any form whose undoing left the glass itself lower. Each such form has its own correction for images. It had no hops, so how fast it arises is unknown. Hops between those minima were then tried in rounds, the likeliest to carry the flow first, by nudged elastic bands or from guessed saddles, and each saddle was converged and relaxed down both sides. It gets the lesser of their gains, and lies no lower than either. A converged elastic band also joins its own ends, at its top, and a low one that failed to was run longer, with twice the images. A band can step over a narrow saddle or a gain, or pass through a minimum or a hop that spans the cell, and so may join its ends too low. The search paired only minima whose O lie within 3.5 Å in the perfect film, and tried at most two hops between two O. But the film can shift two O together, so a last stage also allowed pairs whose O lie further apart, and any hop that was guessed to be low. It tried those that were likely to lower the way across, in up to six rounds. The long-range barrier is the top of the lowest way that was found from a site to its own periodic image, over the cell's lowest site, without the zero-point energy. The diffusivity D is that of one defect in equilibrium on the whole periodic network, as the mean of three axes. The search aims at the lowest way in any direction, so D is often that of one channel, which repeats from cell to cell. Rates are from harmonic transition-state theory with quantum modes and no thermal expansion, times Skodje and Truhlar's tunnelling factor for a parabolic barrier. A prefactor is one saddle's rate divided by exp(−barrier/kT), so it includes the zero-point energy, which the barrier leaves out. Every method's rate has r²SCAN's prefactor, in which any other mode within 15 cm⁻¹ of zero counts as 15. The modes are the whole cell's, at the search's settings. A site's share of the time includes its vibrations' free energy, and a rate from the lowest site counts only for that site's share. Only the sites and saddles that matter most were converged at 540 eV, and have their own hybrids and modes. The rest keep the search's energies, moved as those moved on average, though a hybrid can reorder them by a few tenths of an eV. A step's free energy is never taken as lower than that of either end. Where unconverged minima more than halved D in that way, the weightiest were converged too. A missed hop would make D too low, and a missed deeper site too high. A real film also has rarer and deeper sites than one cell, and other defects that trap, so fewer defects should move more slowly there. A formation energy has the Fermi level at the same method's conduction edge, with the atoms at rest, counts O from ½O₂ and H from ½H₂, and has Kumagai and Oba's correction for a charge's images, as the mean over the cell's converged structures at that charge. The level is the Fermi level at which the lowest forms that were found at the two charges tie, wherever they lie in the cell. It's counted from that edge, so one in the gap is negative. D at the edge is for the Fermi level at the conduction edge, if the proton freely becomes the cell's lowest hydride or, where that was searched, its lowest hydroxyl beside two trapped electrons, which are assumed not to move. It counts H's own three modes in each. A hydride can in fact hop, which may raise it by several decades where the (+1/−1) level is in the gap, while a lower form at −1 would lower it. A metal counts as bonded to O and to H within 2.65 and 2.45 Å for In and 2.35 and 2.1 Å for Ge. A bond to O is broken or made if it passes that by 0.15 Å on both sides.", "film's_making": "The film is modelled by 6 cubic and periodic cells of 155 atoms, with no surface and no hydrogen of their own. They're fully oxidised (In at +3, Ge at +4), so no cation dopes them, and they have no carriers. A learned potential cooled each from a melt, at 30 K/ps from 1,900 to 700 K, at no pressure. Its cations began mixed at random, and cells so small can't show whether they would separate. 1 more of this film's cells was dropped for beginning to crystallise. r²SCAN relaxed the cells to zero pressure, though a cube keeps a shear stress, mostly of 1 to 2 GPa, and aged them: it put a vacancy (neutral, and +2) or a proton at each O, or a hydride beside each metal atom, relaxed, undid that and relaxed again, and kept forms that were over 0.04 eV lower with no O–O or metal–metal bond. A wider search can still find lower ones. A sputtered or ALD film isn't made so, and its structure may differ.", "known_errors": "The following tests are of the same methods in amorphous In–Ga–Zn oxides, and not in this film. In six cells of different compositions, r²SCAN's search went on with more starts at every O and about 70% more hops, but within its limits on which minima it pairs. That moved the barrier by at most 0.04 eV (3%), and D at 300 °C by at most 0.4 of a decade. An anneal by a learned potential, of 32 ps at up to 900 K, then led to a deeper site in two, by 0.12 and 0.18 eV (9 and 15% of the barrier, and about a decade in D), or in all six, by up to 0.5, if changes that span the cell count. In 14 cells the lowest site and the two weightiest saddles were converged again in a cell eight times as large, in r²SCAN at the lower cutoff and with no new search. The heights of 27 saddles moved by 0.12 eV (root mean square; 9% of the mean barrier), and by up to 0.3, while 1 didn't converge. None of those cells was of lowered density. Some of a site's depth in a hybrid may be a gain of the film's that r²SCAN lacks. The remaining tests were of single hops in such films. At the full cutoff and with opposite finite differences, 12 hops' r²SCAN prefactors moved by 0.08 of a decade (root mean square; 20%), but the harmonic approximation itself wasn't tested. At the same structures, 31 r²SCAN barriers differed in VASP by 0.05 eV (root mean square; 6%). Against the RPA at the same structures, 36 barriers of defects with H were on average 12% lower in r²SCAN, and 7 to 8% in HSE06 and DD-PBE0, while HISS's scattered by 12%. For 24 of bare vacancies, the root mean square difference was 5% in HSE06 and DD-PBE0, 10% in r²SCAN and 14% in HISS.", "lab_check": "Nothing that this method gives for defects in this film has been checked against measurements. Against six measured amorphous oxides with Sn or Mg, HSE06's gaps were on average 31% too narrow, and HISS's and DD-PBE0's 12 and 15% off (root mean squares). What follows is of the same method in oxides of In, Ga and Zn alone. For H⁺ in crystalline In₂O₃, HSE06's diffusivity at 450 °C was 6 times the measured one, within our bar of 30 times, but its activation energy was 44% (0.21 eV) too high, which misses our bar of 25%. In amorphous InGaZnO₄, HSE06's diffusivity (a geometric mean of eight cells) was off from four measured ones by a factor of 12 (from the logarithms' root mean square), within the bar of 30, being about 12 times too low at 100 °C and 19 times too high at 400. Its activation energy was 54% (0.44 eV) over the slope through those four, which misses the bar of 25%, and the other methods' were 46 to 68% over. The search was widened after the first comparison, in which HSE06 had a factor of 14 and 61%. The four are from one study, by way of a later paper's figure, of films rich in H whose ratio we took to be 1:1:1, and don't lie on one line: deuterium's slope up to 200 °C is 0.89 eV, and H's from 300 °C is 1.29. In crystalline ZnO, where we set no bar as measured slopes disagree, HSE06's diffusivity at 300 °C was about 85 times two measured ones, which traps may lower. Models of films' anneals and transistors' drift that were built on like calculations have missed their tests against measurements.", "cell": {"name": "cell 3", "atoms": "In50 Ge10 O95", "side_Å": 12.81, "film's_density_g/cm³": 6.45, "defects_per_cm³": "5e+20"}, "search": "426 relaxations and 360 tried hops gave 254 minima and 285 saddles that were kept. Of those, 6 sites and 12 tops were converged at 540 eV and kept, which in r²SCAN at 300 °C have 98% of the defect's time and 80% of the resistance. The main ones are given.", "lowest_sites": [{"site": "O 104 (In4)", "hydrogen": [{"nearest_O_Å": 1.027, "next_O_Å": 1.54, "between_those_O_Å": 2.57, "nearest_O's_metals": "In at 2.25 Å (5 O), In at 2.29 Å (5 O), In at 2.35 Å (6 O)", "Bader_charge_e": 0.63}], "film's_change": {"furthest_move": "O by 0.47 Å", "bonds_broken": "1 In–O"}, "over_the_lowest_eV": {"r²SCAN": 0.0, "HSE06": 0.0, "DD-PBE0": 0.0, "HISS": 0.01, "HSE06, relaxed": 0.0}, "share_of_the_defect's_time_in_r²SCAN": {"100 °C": "74%", "400 °C": "48%"}}, {"site": "O 120 (In3)", "hydrogen": [{"nearest_O_Å": 1.026, "next_O_Å": 1.58, "between_those_O_Å": 2.6, "nearest_O's_metals": "In at 2.13 Å (5 O), In at 2.19 Å (7 O), In at 2.25 Å (6 O)", "Bader_charge_e": 0.63}], "film's_change": {"furthest_move": "O by 0.40 Å", "bonds_broken": "1 In–O"}, "over_the_lowest_eV": {"r²SCAN": 0.06, "HSE06": 0.08, "DD-PBE0": 0.08, "HISS": 0.1, "HSE06, relaxed": 0.08}, "share_of_the_defect's_time_in_r²SCAN": {"100 °C": "17%", "400 °C": "24%"}}, {"site": "O 131 (In4)", "hydrogen": [{"nearest_O_Å": 0.986, "next_O_Å": 1.84, "between_those_O_Å": 2.76, "nearest_O's_metals": "In at 2.21 Å (6 O), In at 2.23 Å (5 O), In at 2.29 Å (6 O)", "Bader_charge_e": 0.59}], "film's_change": {"furthest_move": "O by 0.71 Å", "move_over_0.5_Å": "1 O"}, "over_the_lowest_eV": {"r²SCAN": 0.07, "HSE06": 0.03, "DD-PBE0": 0.02, "HISS": 0.0, "HSE06, relaxed": 0.03}, "share_of_the_defect's_time_in_r²SCAN": {"100 °C": "1%", "400 °C": "2%"}}], "lowest_way_across_in_r²SCAN": {"steps": 16, "sites": "O 77 (In3), O 148 (In3), O 153 (In3), O 113 (In4), O 111 (In3), O 131 (In4), O 122 (In3), O 152 (In4), O 77 (In3)"}, "limiting_steps": [{"step": "the proton turns on its O", "top": "a saddle", "sites": ["In4"], "H_moves_Å": 1.58, "film's_change": {"furthest_move": "In by 1.01 Å", "move_over_0.5_Å": "1 In and 2 O", "bonds_broken": "2 In–O", "bonds_made": "1 In–O"}, "hydrogen": [{"nearest_O_Å": 0.965, "next_O_Å": 2.39, "between_those_O_Å": 2.85, "nearest_O's_metals": "In at 2.08 Å (6 O), In at 2.19 Å (6 O)", "Bader_charge_e": 0.56}], "atoms_within_3.5_Å_of_the_moving_H_xyz": "H 0.00 0.00 0.00; O -0.90 -0.03 -0.34; O 0.17 -1.50 1.85; In -0.78 -1.73 -1.73; In -1.17 1.49 -1.73; O 0.58 -0.28 -2.53; In -0.22 0.29 2.72; O -1.18 1.99 1.53; O 0.28 -3.13 -0.51; O 3.03 -1.22 0.15; O 2.80 1.36 -1.09; In 2.65 -0.50 -1.97; O 1.45 2.89 1.09; In 2.26 -1.46 2.10", "imaginary_wavenumber_cm⁻¹": 76, "over_the_lowest_site_eV": {"r²SCAN": 1.16, "HSE06": 1.26, "DD-PBE0": 1.27, "HISS": 1.43, "HSE06, relaxed": 1.27}, "prefactor_from_r²SCAN's_lowest_site_THz": {"100 °C": 19.0, "200 °C": 19.0, "300 °C": 21.0, "400 °C": 22.0}, "share_of_the_network's_resistance_in_r²SCAN": {"100 °C": "43%", "400 °C": "18%"}}, {"step": "the proton moves to another O", "top": "a saddle", "sites": ["In4", "In2Ge"], "H_moves_Å": 2.92, "film's_change": {"furthest_move": "In by 1.07 Å", "move_over_0.5_Å": "1 In and 1 O", "bonds_broken": "1 In–O", "bonds_made": "2 In–O"}, "hydrogen": [{"nearest_O_Å": 1.152, "next_O_Å": 1.32, "between_those_O_Å": 2.43, "nearest_O's_metals": "Ge at 1.81 Å (4 O), In at 2.27 Å (6 O), In at 2.32 Å (5 O)", "Bader_charge_e": 0.61}], "atoms_within_3.5_Å_of_the_moving_H_xyz": "H 0.00 0.00 0.00; O 0.15 0.45 -1.05; O -0.57 -0.70 0.97; In -1.80 -0.72 -0.98; Ge 1.81 0.03 -1.62; O 2.41 -0.90 -0.25; In 1.41 -1.07 1.89; O -2.35 1.41 -0.14; O 0.86 2.60 0.49; In -0.71 2.59 -0.77; O -0.73 -2.49 -1.40; O 1.59 0.85 2.58; In -2.46 1.02 1.91", "imaginary_wavenumber_cm⁻¹": 737, "over_the_lowest_site_eV": {"r²SCAN": 1.31, "HSE06": 1.43, "DD-PBE0": 1.44, "HISS": 1.61, "HSE06, relaxed": 1.43}, "prefactor_from_r²SCAN's_lowest_site_THz": {"100 °C": 1400.0, "200 °C": 670.0, "300 °C": 430.0, "400 °C": 320.0}, "share_of_the_network's_resistance_in_r²SCAN": {"100 °C": "18%", "400 °C": "8%"}}, {"step": "the proton moves to another O, with its O–H bond whole at the top", "top": "a saddle", "sites": ["In3", "In3"], "H_moves_Å": 2.53, "film's_change": {"furthest_move": "In by 0.57 Å", "move_over_0.5_Å": "1 In", "bonds_broken": "1 In–O"}, "hydrogen": [{"nearest_O_Å": 0.972, "next_O_Å": 2.21, "between_those_O_Å": 2.78, "nearest_O's_metals": "Ge at 1.79 Å (4 O), In at 2.14 Å (5 O)", "Bader_charge_e": 0.63}], "atoms_within_3.5_Å_of_the_moving_H_xyz": "H 0.00 0.00 0.00; O -0.29 0.88 0.29; O -1.36 -1.67 0.46; O 1.83 -0.95 -0.94; Ge -1.77 1.45 -0.55; In 0.52 -2.58 0.01; In 0.09 1.65 2.25; O 1.41 -1.96 1.75; O -1.44 1.56 -2.24; O -3.14 0.40 -0.49; O 1.89 2.32 -1.45; In 3.07 -1.06 0.78; O -0.97 0.10 3.26", "imaginary_wavenumber_cm⁻¹": 538, "over_the_lowest_site_eV": {"r²SCAN": 1.1, "HSE06": 1.02, "DD-PBE0": 1.02, "HISS": 0.99, "HSE06, relaxed": 1.03}, "prefactor_from_r²SCAN's_lowest_site_THz": {"100 °C": 5.0, "200 °C": 5.9, "300 °C": 6.7, "400 °C": 7.4}, "share_of_the_network's_resistance_in_r²SCAN": {"100 °C": "12%", "400 °C": "15%"}}, {"step": "the proton moves to another O", "top": "a saddle", "sites": ["In4", "In3"], "H_moves_Å": 1.56, "film's_change": {"furthest_move": "O by 0.55 Å", "move_over_0.5_Å": "2 O and 1 In", "bonds_made": "2 In–O"}, "hydrogen": [{"nearest_O_Å": 1.147, "next_O_Å": 1.26, "between_those_O_Å": 2.36, "nearest_O's_metals": "In at 2.14 Å (5 O), In at 2.20 Å (5 O), In at 2.22 Å (6 O)", "Bader_charge_e": 0.6}], "atoms_within_3.5_Å_of_the_moving_H_xyz": "H 0.00 0.00 0.00; O 0.88 -0.71 -0.17; O -0.68 1.05 -0.10; In 0.18 -0.04 -2.14; In 1.74 0.60 1.28; In -1.90 0.65 1.60; O 0.24 0.08 2.72; O -1.84 -0.36 -2.25; In 0.71 -2.91 -0.44; O 1.23 2.60 1.09; In -0.35 3.14 -0.21; O 0.36 -2.11 -2.49; O -2.19 -1.32 2.07; O -1.66 -2.94 -0.89", "imaginary_wavenumber_cm⁻¹": 645, "over_the_lowest_site_eV": {"r²SCAN": 1.18, "HSE06": 1.24, "DD-PBE0": 1.25, "HISS": 1.34, "HSE06, relaxed": 1.25}, "prefactor_from_r²SCAN's_lowest_site_THz": {"100 °C": 130.0, "200 °C": 69.0, "300 °C": 48.0, "400 °C": 38.0}, "share_of_the_network's_resistance_in_r²SCAN": {"100 °C": "4%", "400 °C": "4%"}, "sets_the_barrier_in": ["r²SCAN"]}, {"step": "the proton moves to another O, with its O–H bond whole at the top", "top": "a saddle", "sites": ["In3", "In3"], "H_moves_Å": 3.27, "film's_change": {"furthest_move": "In by 1.10 Å", "move_over_0.5_Å": "2 In and 1 O", "bonds_broken": "4 In–O", "bonds_made": "2 In–O"}, "hydrogen": [{"nearest_O_Å": 1.017, "next_O_Å": 1.58, "between_those_O_Å": 2.57, "nearest_O's_metals": "In at 2.08 Å (5 O), In at 2.18 Å (5 O)", "Bader_charge_e": 0.62}], "atoms_within_3.5_Å_of_the_moving_H_xyz": "H 0.00 0.00 0.00; O 0.52 0.67 -0.56; O -0.59 -1.37 0.53; In 1.37 -1.96 -0.08; In -2.47 0.10 -0.58; In 0.62 2.53 0.39; In 0.21 0.67 -2.71; O -1.71 -0.18 -2.42; O 0.55 -2.41 -2.00; O -2.88 0.59 1.30; O -1.74 2.75 -0.51; O 2.33 -1.59 1.89; O -0.38 2.74 2.11", "imaginary_wavenumber_cm⁻¹": 42, "over_the_lowest_site_eV": {"r²SCAN": 1.22, "HSE06": 1.24, "DD-PBE0": 1.24, "HISS": 1.29, "HSE06, relaxed": 1.26}, "prefactor_from_r²SCAN's_lowest_site_THz": {"100 °C": 5.5, "200 °C": 5.3, "300 °C": 5.2, "400 °C": 5.2}, "share_of_the_network's_resistance_in_r²SCAN": {"100 °C": "4%", "400 °C": "4%"}, "sets_the_barrier_in": ["HSE06", "DD-PBE0", "HISS"]}, {"step": "the proton moves to another O, with its O–H bond whole at the top", "top": "a saddle", "sites": ["In3", "In3"], "H_moves_Å": 2.95, "film's_change": {"furthest_move": "In by 0.55 Å", "move_over_0.5_Å": "1 In and 2 O", "bonds_broken": "1 In–O", "bonds_made": "1 In–O"}, "hydrogen": [{"nearest_O_Å": 0.986, "next_O_Å": 1.85, "between_those_O_Å": 2.67, "nearest_O's_metals": "In at 2.08 Å (6 O), In at 2.14 Å (6 O)", "Bader_charge_e": 0.57}], "atoms_within_3.5_Å_of_the_moving_H_xyz": "H 0.00 0.00 0.00; O 0.78 0.16 0.58; O -0.80 -1.42 -0.88; In 1.26 -1.74 -0.28; In 0.43 2.21 0.74; O 0.72 2.02 -1.44; In -2.71 0.64 0.05; O -1.66 2.36 0.47; O -2.60 -1.01 1.20; O -2.38 0.91 -1.97; O -0.20 1.64 2.87; O 2.14 -1.24 -2.29; O 1.62 -2.30 1.87; In -1.74 -1.14 -2.78", "imaginary_wavenumber_cm⁻¹": 113, "over_the_lowest_site_eV": {"r²SCAN": 1.23, "HSE06": 1.24, "DD-PBE0": 1.23, "HISS": 1.23, "HSE06, relaxed": 1.25}, "prefactor_from_r²SCAN's_lowest_site_THz": {"100 °C": 5.8, "200 °C": 6.6, "300 °C": 7.2, "400 °C": 7.8}, "share_of_the_network's_resistance_in_r²SCAN": {"100 °C": "1%", "400 °C": "1%"}, "sets_the_barrier_in": ["HSE06, relaxed"]}], "long-range_barrier_eV": {"r²SCAN": 1.18, "HSE06": 1.24, "DD-PBE0": 1.24, "HISS": 1.29, "HSE06, relaxed": 1.25}, "its_range_across_methods": {"eV": 0.1, "percent_of_their_mean": 8}, "that_barrier_plus_the_lowest_site's_formation_energy_eV": {"r²SCAN": -0.18, "HSE06": 0.0, "DD-PBE0": 0.35, "HISS": 0.37, "HSE06, relaxed": 0.07}, "level_(+1/−1)_between_the_lowest_forms,_with_H⁻_alone_at_−1,_from_the_conduction_edge_eV": {"r²SCAN": 1.29, "HSE06": 1.12, "DD-PBE0": 0.78, "HISS": 0.73, "HSE06, relaxed": 1.07}, "that_level_with_the_lower_of_H⁻_and_a_hydroxyl_beside_two_trapped_electrons_eV": {"r²SCAN": 0.86, "HSE06": 0.71, "DD-PBE0": 0.37, "HISS": 0.41, "HSE06, relaxed": 0.66}, "methods_agree_on_that_one's_sign": true, "diffusivity": {"100 °C": {"log10_of_D_in_cm²/s": {"r²SCAN": -16.6, "HSE06": -17.4, "DD-PBE0": -17.5, "HISS": -18.3, "HSE06, relaxed": -17.6}, "range_in_decades": 1.7, "log10_of_D_at_the_edge": "the same", "proton's_over_deuteron's_in_r²SCAN": 1.4}, "200 °C": {"log10_of_D_in_cm²/s": {"r²SCAN": -13.4, "HSE06": -13.9, "DD-PBE0": -14.0, "HISS": -14.7, "HSE06, relaxed": -14.1}, "range_in_decades": 1.4, "log10_of_D_at_the_edge": "the same", "proton's_over_deuteron's_in_r²SCAN": 1.3}, "300 °C": {"log10_of_D_in_cm²/s": {"r²SCAN": -11.3, "HSE06": -11.7, "DD-PBE0": -11.8, "HISS": -12.4, "HSE06, relaxed": -11.7}, "range_in_decades": 1.1, "log10_of_D_at_the_edge": "the same", "proton's_over_deuteron's_in_r²SCAN": 1.3}, "400 °C": {"log10_of_D_in_cm²/s": {"r²SCAN": -9.8, "HSE06": -10.1, "DD-PBE0": -10.2, "HISS": -10.7, "HSE06, relaxed": -10.2}, "range_in_decades": 1.0, "log10_of_D_at_the_edge": "the same", "proton's_over_deuteron's_in_r²SCAN": 1.3}}, "Arrhenius_fit_of_D": {"activation_energy_eV": {"r²SCAN": 1.13, "HSE06": 1.22, "DD-PBE0": 1.22, "HISS": 1.26, "HSE06, relaxed": 1.24}, "log10_of_D0_in_cm²/s": {"r²SCAN": -1.3, "HSE06": -1.0, "DD-PBE0": -1.0, "HISS": -1.3, "HSE06, relaxed": -0.8}}, "notes": ["The defect was undone at 49 minima of charge +1, and the film gained under 0.05 eV at each."], "run_times": ["rough r²SCAN relaxations of a search, in our DFT code, 53 runs (155 atoms): 34 to 262 s each on 4 vCPUs (AMD EPYC, Intel Xeon).", "rough r²SCAN searches for saddles, from guesses or nudged elastic bands, with their descents, in our DFT code, 356 runs (156 atoms): 93 to 3,189 s each on 4 vCPUs (AMD EPYC, Intel Xeon).", "r²SCAN relaxation and single point, in our DFT code, 6 runs (156 atoms): 219 to 453 s each on 8 vCPUs (Intel Xeon).", "single points in HSE06, DD-PBE0, HISS, with the search for lower states, in our DFT code, 18 runs (156 atoms): 36 to 55 s each on one H100.", "HSE06 relaxation and single point, in our DFT code, 6 runs (156 atoms): 21 to 30 s each on one H100.", "the whole cell's rough r²SCAN force constants, by finite differences, in our DFT code, 18 runs (156 atoms): 118 to 195 s each on one H100.", "r²SCAN saddle search and single point, in our DFT code, 12 runs (156 atoms): 191 to 691 s each on 8 vCPUs (AMD EPYC, Intel Xeon).", "HSE06 saddle search and single point, in our DFT code, 12 runs (156 atoms): 29 to 47 s each on one H100.", "the molecule H₂ in each method, in our DFT code (2 atoms): 46 s on one H200."]}